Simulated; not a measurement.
{"formula": "Ag8In2Al", "space_group": "C2/m", "property": "orbital make-up of the electronic states", "method": {"name": "r²SCAN, with Löwdin's projections of the states", "program": "our DFT code", "known_error": "In our tests on 61 crystals, our DFT code and VASP agreed within 0.05 eV on a centre and 1 point on a share nine times in ten, but another choice of orbitals often changes a share by 10 to 60% of itself, and typically moves a centre by 0.1 eV, or by 0.3 for an early metal's d and 0.7 for a metal's p."}, "notes": ["Our DFT code projects the states on free atoms' orbitals, made orthogonal by Löwdin's method, and our own script averages over energy, so counts and shares are approximate.", "A shell's centre is the mean energy of the middle 80% of its filled states, over all its element's atoms, and its marks are the means around their 10% and 90% points. Its count includes its share of the bonds, so a formally empty shell has one too.", "Energies are from the Fermi level, and states are counted down to −12 eV, or −17 for In 5s, In 5p and Al 3p. A shell may have gaps between its marks, so its centre is a mean and needn't be a level. Weight in a distant band can pull a mark far out, and the centre too.", "Densities of states are of both spins, and are converged to about 5%, except beside narrow peaks and in dips. Those at the Fermi level are averaged over about 0.1 eV, so beside a steep edge they take in its tail.", "The rest of the states lies in shells that aren't named, such as most elements' outer s, or in no orbital, as between the atoms. Most metals' empty p shells aren't projected on, so their neighbours' counts and shares take in part of that weight.", "These states are calculated without spin–orbit coupling, which would split In 5p."], "structure": {"cell": {"a": 13.633, "b": 4.572, "c": 7.765, "beta": 122.89}, "sites": [["Ag", "4i", 0.0663, 0, 0.3938], ["Ag", "4i", 0.1808, 0, 0.8899], ["Ag", "4i", 0.3097, 0, 0.6814], ["Ag", "4i", 0.4463, 0, 0.1183], ["In", "4i", 0.3346, 0, 0.3429], ["Al", "2a", 0, 0, 0]], "relaxed_in": "r²SCAN", "starting_structure": "a calculated one from the Alexandria database"}, "values": {"filled_shells": {"Ag 4d": {"electrons_per_atom": 9.8, "centre_eV": -5.1, "lower_mark_eV": -6.3, "upper_mark_eV": -3.9}, "In 5s": {"electrons_per_atom": 1.4, "centre_eV": -5.75, "lower_mark_eV": -8.1, "upper_mark_eV": -1.3}, "In 5p": {"electrons_per_atom": 2.5, "centre_eV": -3.04, "lower_mark_eV": -6.4, "upper_mark_eV": -0.4}, "Al 3p": {"electrons_per_atom": 2.6, "centre_eV": -3.18, "lower_mark_eV": -6.5, "upper_mark_eV": -0.5}}, "states_at_the_fermi_level_per_eV_per_atom": 0.25, "mean_states_per_eV_per_atom_in_ranges_from_the_fermi_level": {"−1.5 to 0 eV": 0.31, "−0.3 to 0 eV": 0.27, "0 to 0.3 eV": 0.24, "0 to 1.5 eV": 0.23}, "shares_at_the_fermi_level_percent": {"In 5p": 37, "Al 3p": 18, "Ag 4d": 13, "In 5s": 5, "the rest": 27}, "states_at_the_fermi_level_per_eV_per_atom_of_its_element": {"Ag 4d": 0.045, "In 5s": 0.072, "In 5p": 0.51, "Al 3p": 0.5}}, "ground_state": {"method": "r²SCAN", "program": "our DFT code", "energy_above_hull_meV_per_atom": 38, "magnetic_order": "none"}, "notes_on_the_results": {"notes": ["Within 1.5 eV of the Fermi level the density of states, per eV and atom and averaged over about 0.1 eV, is highest (0.33) at −0.80 eV. Within 1.5 eV of the Fermi level it is lowest (0.22) at +0.95 eV."]}, "run_times": {"this_property": ["Our DFT code, r²SCAN single point with density of states (11 atoms, 9×9×9 k-mesh, 17×17×17 k-mesh for the density of states): 2.5 min on 16 vCPUs (AMD EPYC)."]}}